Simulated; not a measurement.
{"film": "amorphous In–Ga–Zn oxide (In:Ga:Zn = 3:1:1)", "defect": "an oxygen vacancy", "method": "Plane-wave PAW DFT in VASP 6.6.1, with the potentials In_d, Ga_d_GW, Zn, O and H, at 450 eV, in a periodic amorphous cell of about 72 metal atoms, made self-consistent at the one k-point (¼, ¼, ¼). Each run begins with a rough one in PBEsol, which in a charged cell gives a BRMIX warning, as it starts from neutral atoms. Every run is a single point at a structure that r²SCAN relaxed in our DFT code, in a cell that a learned potential had quenched. A defect's structure is a minimum from a search about one site. It needn't be the lowest there, nor its charge the stable one. The cell has one defect for about 100 O, and a uniform background cancels any charge. Its O are matched to the perfect film's by the least movement, which also names any vacant site, and a distance from the defect is from the nearest of that site and its H. r²SCAN and LAK are meta-GGAs, and HSE06 is a screened hybrid. A shift is a core electron's binding energy, as XPS sees it, less its element's mean in the perfect cell. An initial-state shift has no hole, and is that of the depth of r²SCAN's 1s level, for the metals too. A shift with the hole comes from the cost in total energy of taking an electron from one atom's O 1s, In 3d, Ga 2p or Zn 2p shell and out of the cell, while the valence electrons relax, without spin, and the atoms and the other core electrons are held. That cost less the 1s level's depth is set against its mean over eight O, or two atoms of that metal, drawn at random from the perfect cell, and the difference is added to the initial-state shift. A defect's cell is aligned with the perfect one on the levels of the half of the atoms that lie furthest from the defect. The atoms described are any hydroxyl's O, the nearest metal to any H on metal and, where electrons are trapped, the nearby metal or pair of metals whose spheres gain most s electrons in r²SCAN. Beside an H, those must also match the metals that hold the electrons in our DFT code. If that leaves no O or no metal, the most changed one is added, which is that within 4 Å whose 1s level the defect moves most, up or down. In, Ga and Zn count as bonded to O within 2.65, 2.35 and 2.5 Å, and to H within 2.45, 2.2 and 2.25, and H to O within 1.3.", "film's_making": "The film is modelled by 8 cubic, periodic and stoichiometric cells of 168 atoms, with no surface and no hydrogen of their own. A learned potential cooled each from a melt, at 10 K/ps from 1,900 to 700 K, at no pressure. r²SCAN relaxed the cells to zero pressure, though a cube keeps a shear stress of about 1 GPa, and aged them: it put a vacancy (neutral, and +2) or a proton at each O, or a hydride beside each metal atom, relaxed, undid that and relaxed again, and kept any form that was over 0.04 eV lower with no O–O or metal–metal bond. A wider search can still find lower ones. A sputtered or ALD film isn't made so, and its structure may differ.", "known_errors": "An initial-state shift can have the wrong sign beside a defect: in our first 450 or so defects, r²SCAN's hole added 0.4 to 1.0 eV at a hydroxyl, and took 0.3 to 1.0 eV from a metal with trapped electrons, 0.2 ± 0.1 from a hydride's metal and 0.1 ± 0.2 from an O beside a vacancy. Beside a charged defect that was alone, with no free carriers, the shifts would be roughly 0.2 eV higher for each positive charge and lower for each negative one, which can be 100% of them, and that isn't added. The few drawn atoms leave the zero of the shifts with a hole unsure by about 0.04 eV, or 8% of a shift of 0.5 eV. In five defects' cells, a cutoff of 600 eV or four k-points moved r²SCAN's shifts by at most 0.01 eV, or 2% of their mean size. Between gases, such shifts were within about 5% of those of PySCF with all electrons, though each metal had only two or three gases. No larger cell was tried, and no second code has repeated a film.", "lab_check": "Against hydroxyls' measured O 1s shifts in eight crystalline hydroxides and oxyhydroxides, r²SCAN's were 14% (0.16 eV) off on average, mostly too small, which passes our bar of 25%. LAK's and HSE06's were 12% off. In amorphous InGaZnO₄, ZnGa₂O₄ and ZnAl₂O₄, seven separations of O 1s from a metal's line, less the same in that metal's own oxide, were 92% (0.23 eV) off in r²SCAN, which misses that bar, though the sources themselves scatter by 0.1 to 0.3 eV. The shifts of metal–metal bonds in GaSe and InSe had the right sign and were 33% too small, but are too few for a test. No shift at a vacancy or a hydride was checked.", "series": "XPS shifts: oxygen vacancies in amorphous In–Ga–Zn oxide (In:Ga:Zn = 3:1:1)", "cell": {"name": "cell 5, site 126", "atoms_with_no_defect": "In42 Ga14 Zn14 O98", "side_Å": 13.07, "film's_density_g/cm³": 6.27}, "charge": "+2", "metals_about_the_vacant_site_in_the_perfect_film": "In2Ga", "atoms_within_4_Å_of_the_defect_or_described_below,_by_their_numbers_in_this_cell,_xyz_in_Å": "the vacant site: 0.00 0.00 0.00; O 162: -1.11 1.03 0.49; Ga 51: 0.50 0.80 1.36; O 126: 1.91 0.57 0.10; In 22: -1.28 0.22 -1.66; In 36: 1.63 -1.13 -1.10; O 73: -0.24 -1.68 -1.66; O 76: 0.46 -0.69 2.40; O 130: 0.82 0.76 -2.44; O 124: -2.69 -1.05 -0.65; In 0: 1.84 2.26 -1.33; Ga 48: -1.54 2.91 -0.06; In 28: -1.52 -2.96 -0.56; Zn 60: -1.04 -1.84 2.64; O 139: 0.22 3.34 -0.48; O 135: 1.64 1.76 2.44; In 14: -3.41 0.01 1.07; O 164: -2.56 2.19 -1.39; O 132: 2.28 -2.94 -0.26; O 70: -1.29 -3.28 1.44", "about_this_form": ["A wider search in r²SCAN has since found a lower form at this site and charge."], "atoms": [{"line": "O 1s of atom 126", "is": "the most changed O within 4 Å", "neighbours_(and_how_many_O_each_metal_has)": "Ga at 1.90 Å (4 O), In at 2.09 Å (5 O), In at 2.22 Å (6 O), In at 2.43 Å (6 O)", "from_the_defect_Å": 2.0, "in_the_perfect_film": "In at 2.09 Å (6 O), In at 2.12 Å (6 O), In at 2.15 Å (6 O)", "moved_from_there_Å": 0.88, "initial-state_shift_in_r²SCAN_eV": 0.8, "of_which_the_change_from_the_perfect_film_eV": 1.45, "shift_with_the_hole_eV": {"r²SCAN": 0.78, "LAK": 0.82, "HSE06": 0.82}}, {"line": "In 3d of atom 36", "is": "the most changed metal within 4 Å", "neighbours": "O at 2.04, 2.05, 2.09, 2.10 and 2.45 Å; nearest metal Ga at 2.92 Å", "from_the_defect_Å": 2.27, "in_the_perfect_film": "O at 2.09, 2.12, 2.12, 2.12, 2.18 and 2.49 Å; nearest metal Ga at 2.93 Å", "moved_from_there_Å": 0.2, "initial-state_shift_in_r²SCAN_eV": 0.33, "of_which_the_change_from_the_perfect_film_eV": 0.62, "shift_with_the_hole_eV": {"r²SCAN": 0.36, "LAK": 0.35, "HSE06": 0.4}}], "other_atoms_within_4_Å": {"columns": "the atom (and its neighbours), its distance from the defect in Å, its initial-state shift in r²SCAN, and the change in that from the perfect film, in eV", "rows": ["O 162 (In2Ga2) 1.59 0.99 0.29", "Ga 51 (4 O) 1.65 0.38 0.47", "In 22 (6 O) 2.11 0.66 0.41", "O 73 (In3Zn) 2.38 0.71 0.46", "O 76 (InGaZn) 2.53 0.16 0.17", "O 130 (In3Ga) 2.68 0.59 0.33", "O 124 (In3Zn) 2.95 0.51 0.12", "In 0 (6 O) 3.21 -0.18 0.03", "Ga 48 (4 O) 3.29 0.51 -0.07", "In 28 (5 O) 3.37 -0.13 -0.10", "Zn 60 (4 O) 3.38 -0.49 -0.01", "O 139 (In2Ga2) 3.38 0.19 -0.07", "O 135 (In3Ga) 3.43 0.35 -0.01", "In 14 (6 O) 3.57 0.54 0.16", "O 164 (In2Ga2, was In2Ga) 3.65 0.52 -0.02", "O 132 (In2Ga) 3.73 -0.16 0.10", "O 70 (In2Zn) 3.80 -0.88 -0.18"]}, "initial-state_shifts_in_r²SCAN_of_the_cell's_97_O": {"mean_change_from_the_perfect_film_of_the_11_within_4_Å_eV": 0.24, "greatest_eV": {"here": 0.99, "at_the_same_sites_in_the_perfect_film": 0.72}, "number_over_+0.8_eV": {"here": 1, "at_the_same_sites_in_the_perfect_film": 0}}, "rough_addition_to_the_shifts_beside_the_defect_if_it_were_alone,_with_no_background_or_free_carriers,_as_a_point_charge_in_the_film's_calculated_static_permittivity_eV": 0.37, "mean_seconds_for_one_hole_on_16_vCPUs,_with_the_last_two_starting_from_r²SCAN's_orbitals": {"the start in PBEsol": 244, "r²SCAN": 386, "LAK": 497, "HSE06": 2432}, "run_times": ["r²SCAN ground state, with core levels and field gradients, in VASP, 2 runs (167 to 168 atoms): 725 to 1,169 s each on 16 vCPUs (AMD EPYC).", "single points with a core hole in r²SCAN, then LAK, then HSE06, in VASP, 2 runs (167 atoms): 3,449 to 3,672 s each on 16 vCPUs (AMD EPYC, Intel Xeon).", "LAK ground state, with core levels and field gradients, in VASP (167 atoms): 873 s on 16 vCPUs (AMD EPYC).", "HSE06 ground state, with core levels and field gradients, in VASP (167 atoms): 3,066 s on 16 vCPUs (AMD EPYC)."]}